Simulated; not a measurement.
{"formula": "Na4GeO4", "space_group": "P-1", "property": "point defect", "of": {"defect": "Sb on Ge's site"}, "method": {"name": "DD-RSH-CAM supercell at one k-point, with the atoms held where r²SCAN left them after a search in PBEsol, and corrected for its size", "program": "VASP 6.6.1, with our DFT code for the band gap and the permittivities, and pydefect 0.10.1 for the correction", "known_error": "Seventeen donors' levels were 0.19 eV from measured ones on average, but the six deeper than 0.1 eV were 0.4 off and the worst 1.7."}, "notes": ["Charges from +1 to −1 were calculated, in a supercell of 72 atoms whose images lie 10.6 Å apart. There, at one mean-value k-point, away from Γ, VASP relaxed ten defect structures with PBEsol, and then, with r²SCAN, the best at each charge that the defect held. A relaxation stops, often at its first step in the second functional, once it is predicted to gain under 4 meV more in the first or 8 meV in the second, and that gain is counted. One that runs out of steps may have up to 50 meV left. The size correction (after Kumagai and Oba) uses a static permittivity of 5.8 to 7.2 by axis.", "Only the nearest neighbours are listed, so longer bonds may be left out.", "The remaining notes are on the crystal's structure and ground state.", "The gap in r²SCAN is typically 20 to 30% too narrow, by our tests."], "caution": "Some of these results are doubtful; see the notes after them.", "structure": {"cell": {"a": 5.664, "b": 5.673, "c": 8.563, "alpha": 81.3, "beta": 71.41, "gamma": 68.08}, "sites": [["Na", "2i", 0.0197, 0.2661, 0.4353], ["Na", "2i", 0.1065, 0.7288, 0.1792], ["Na", "2i", 0.2593, 0.2432, 0.013], ["Na", "2i", 0.4483, 0.2399, 0.6038], ["Ge", "2i", 0.343, 0.721, 0.755], ["O", "2i", 0.1401, 0.5305, 0.8047], ["O", "2i", 0.2042, 0.9741, 0.6239], ["O", "2i", 0.3373, 0.4702, 0.3613], ["O", "2i", 0.3518, 0.846, 0.9273]], "relaxed_in": "r²SCAN", "starting_structure": "a calculated one from the Materials Project"}, "values": {"host_band_gap_eV": 7.38, "stable_charges": [1, 0, -1], "transition_levels": [{"charges": "+1/0", "above_valence_band_eV": 5.5, "below_conduction_band_eV": 1.88}, {"charges": "0/-1", "above_valence_band_eV": 5.58, "below_conduction_band_eV": 1.8}]}, "ground_state": {"method": "r²SCAN", "program": "our DFT code", "energy_above_hull_meV_per_atom": 0, "magnetic_order": "none"}, "notes_on_the_results": {"notes": ["VASP then ran DD-RSH-CAM on three of the defect's structures and on the perfect cell, with the atoms held. Those are the states that were stable in r²SCAN or might become so, and the hybrid hasn't tested any other charge. The valence-band top is the perfect cell's highest level, moved by r²SCAN's step from its k-point to the true top, and the gap of 7.4 eV is DD-RSH-CAM's by our DFT code. DD-RSH-CAM's share of exact exchange falls from 100% at short range to 39% at long range, which is the inverse of the crystal's electronic permittivity, and is half way between at 0.4 Å.", "As the Fermi level rises through the gap, the defect's charge goes from +1 to 0, then −1. (+1/0) lies 5.50 eV above the valence-band top and 1.88 eV below the conduction-band bottom. (0/−1) lies 5.58 eV above the valence-band top and 1.80 eV below the conduction-band bottom.", "Counting from the valence-band top, the study from r²SCAN's energies, in HSE06's gap of 4.7 eV, has (+1/0) at 3.18 eV; (0/−1) at 3.40 eV. That puts (+1/0) 1.48 eV and (0/−1) 1.26 eV below HSE06's conduction-band bottom.", "At a charge of +1, it has 4 O at 1.89 Å, where Ge had 4 O at 1.75 to 1.78 Å. At a charge of 0, with one unpaired electron and 95% of the atoms' spin on two O and one Sb, it has 4 O at 1.93 to 2.00 Å, where Ge had 4 O at 1.75 to 1.78 Å, and one O atom has moved 1.4 Å off its site. At a charge of −1, it has 4 O at 1.99 to 2.11 Å, where Ge had 4 O at 1.75 to 1.78 Å, and lies 0.4 Å off the site, and one O atom has moved 1.7 Å off its site.", "At a charge of −1, DD-RSH-CAM leaves a force of 2.3 eV/Å, net of any in the perfect cell, on an atom, so that state might gain up to some tenths of an eV by relaxing.", "The charge 0 is stable by only 0.04 eV, which is within this method's error, so it may not be stable at all. In our tests on nine oxides of Zn, Cd or main-group metals, DD-RSH-CAM's gap was always wider than the measured one, by 0.7 eV on average. So this gap may be too wide, and levels may lie nearer one edge or both than is given."]}, "run_times": {"this_property": ["Our DFT code, r²SCAN DFPT permittivity and Born charges with their ground state (18 atoms, 48 k-points, further k-points of its own for the field's response): 29 s on 16 vCPUs (AMD EPYC).", "Our DFT code, RPA@r²SCAN dielectric matrix at one q-point with its ground state (18 atoms, 4 k-points, 1,008 empty bands, 150 eV screening cutoff): 29 s on 16 vCPUs (AMD EPYC).", "Our DFT code, DD-RSH-CAM single point (18 atoms, 24 k-points): 71 s on 16 vCPUs (AMD EPYC).", "Our DFT code, DD-RSH-CAM's screened stand-in single point with band energies (18 atoms, 24 k-points, bands at 2 k-points): 78 s on 16 vCPUs (AMD EPYC).", "Our DFT code, r²SCAN single point (18 atoms, 48 k-points): 15 s on 4 vCPUs (AMD EPYC).", "Our DFT code, HSE06 single point with band energies (18 atoms, 24 k-points, bands at 2 k-points): 78 s on 16 vCPUs (AMD EPYC).", "Our DFT code, r²SCAN single point with band energies (18 atoms, 75 k-points, bands at 4 k-points): 7 s on 16 vCPUs (AMD EPYC).", "Our DFT code, r²SCAN DFPT Γ-point phonons, permittivity and Born charges with their ground state (18 atoms, 48 k-points, further k-points of its own for the field's response): 52 s on 16 vCPUs (AMD EPYC).", "pydefect, finite-size charge corrections, 11 runs: 1 to 3 s each on 4 vCPUs, summing to 23 s.", "Its runs, timed or not, include those on the perfect crystal, and the semilocal search for the defect's structures."]}}